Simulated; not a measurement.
{"formula": "Mn2Rh5AlB2", "space_group": "P4/mbm", "property": "relaxed structure and formation energy", "method": {"name": "r²SCAN", "program": "dft", "known_error": "On magnetic metals in our tests, it missed measured formation enthalpies by 0.08 eV per atom and volumes by 2% on average. Its competing phases and elements may have used any of our builds. Put on one zero, their energies agreed within 0.13 meV per atom in nine of ten, but about one magnetic run in fifty ended in another state."}, "notes": ["A learned potential took the relaxation's first steps, and DFT finished it. No distortion of lower symmetry was looked for, except any that an order of spins or orbitals brings, so the crystal may be unstable against one.", "The hull is built from a list of measured and predicted phases of these elements, in the same method. Most of those were relaxed by a learned potential and then loosely by DFT, which in a few left the potential's cell as it was.", "In our tests the cohesive energies of 22 transition metals missed by 0.4 eV per atom on average, and a compound carries its elements' errors in proportion.", "The states at the Fermi level are averaged over about 0.1 eV.", "A label such as Rh1 counts that element's sites, in the structure's order.", "Our list of phases has no other structure of this formula, so none was compared.", "r²SCAN can give a metal moments that are too large, or that the real one lacks, and can choose the wrong order."], "structure": {"cell": {"a": 9.274, "c": 2.889}, "sites": [["Mn", "4g", 0.177, 0.677, 0], ["Rh", "2c", 0, 0.5, 0.5], ["Rh", "8j", 0.0701, 0.2143, 0.5], ["Al", "2a", 0, 0, 0], ["B", "4g", 0.3733, 0.8733, 0]], "relaxed_in": "r²SCAN", "before_relaxation": {"source": "a calculated one from the Alexandria database", "space_group": "P4/mbm", "cell": {"a": 9.319, "c": 2.916}, "sites": [["Mn", "4g", 0.1769, 0.6769, 0], ["Rh", "2c", 0, 0.5, 0.5], ["Rh", "8j", 0.0703, 0.2138, 0.5], ["Al", "2a", 0, 0, 0], ["B", "4g", 0.3733, 0.8733, 0]]}}, "values": {"formation_energy_eV_per_atom": -0.665, "energy_above_hull_meV_per_atom": 0, "cohesive_energy_eV_per_atom": 5.63, "band_gap_eV": 0.0, "states_at_fermi_level_per_eV_per_atom": 0.28, "unenhanced_sommerfeld_coefficient_mJ_per_K2_per_mol_of_atoms": 0.66, "density_g_per_cm3": 9.0, "volume_Å3_per_atom": 12.42, "magnetic_order": "antiferromagnetic", "kind_of_order_is_decided_in_this_method": true, "net_moment_μB_per_formula_unit": 0.0, "dimensions_of_bonding": 3, "is_polar": false, "nearest_neighbours_Å": {"Rh–B": 2.13, "Rh–Al": 2.54, "Mn–B": 2.57}, "neighbours": {"Mn": "3 B (1 at 2.57 and 2 at 2.85 Å), 10 Rh (2 at 2.73, 4 at 2.78 and 4 at 2.89 Å) and 2 Mn at 2.89 Å", "Rh1": "4 B at 2.20 Å, 6 Rh (4 at 2.73 and 2 at 2.89 Å) and 4 Mn at 2.73 Å", "Rh2": "2 B at 2.13 Å (85° apart), 2 Al at 2.54 Å, 6 Rh at 2.73 to 2.96 Å and 4 Mn (2 at 2.78 and 2 at 2.89 Å)", "Al": "8 Rh at 2.54 Å and 2 Al at 2.89 Å", "B": "6 Rh (4 at 2.13 and 2 at 2.20 Å) and 3 Mn (1 at 2.57 and 2 at 2.85 Å)"}, "shortest_distances_of_other_pairs_Å": {"Mn–Al": 3.42}, "lowest_mixture_of_other_formulas": [{"formula": "Mn3Rh5B2", "space_group": "P4/mbm", "share_of_atoms": 0.556, "formation_energy_eV_per_atom": -0.489, "structure_is_by_analogy": true}, {"formula": "MnRh4Al3", "space_group": "I4/mmm", "share_of_atoms": 0.267, "formation_energy_eV_per_atom": -1.026, "structure_is_by_analogy": true}, {"formula": "RhB", "space_group": "P6_3/mmc", "share_of_atoms": 0.178, "formation_energy_eV_per_atom": -0.435, "structure_is_from": "the Materials Project"}], "energy_above_that_mixture_meV_per_atom": -43}, "notes_on_the_results": {"notes": ["The formation energy is relative to antiferromagnetic δ-Mn (lower in r²SCAN than its usual form), fcc Rh, fcc Al and α-rhombohedral B.", "The relaxed crystal is itself among the listed phases, one from Alexandria.", "It has no gap, as the valence and conduction bands overlap, by at least 0.62 eV."]}, "run_times": {"relaxation_and_ground_state": ["The learned potential PET-OMat, first guess at the structure, which DFT may not use (20 atoms): 7 s on 4 vCPUs (AMD EPYC).", "r²SCAN single point (20 atoms, 40 k-points, spin-polarised): 25 s on 4 vCPUs (Intel Xeon).", "r²SCAN single point, 15 runs (spin-polarised): from 9 s (20 atoms, 162 k-points, light settings) to 67 s (40 atoms, 112 k-points, light settings) on 16 vCPUs, summing to 7.3 min.", "r²SCAN relaxation, 5 runs (spin-polarised): from 27 s (40 atoms, 72 k-points, 4 steps) to 1.7 min (40 atoms, 180 k-points, 4 steps) on 16 vCPUs, summing to 4.8 min.", "r²SCAN single point with band energies, 3 runs (40 atoms, 180 k-points, spin-polarised): from 38 s (bands at 37 k-points) to 99 s (bands at 21 k-points) on 16 vCPUs, summing to 3.2 min.", "Together these used 4.1 vCPU-hours."]}}